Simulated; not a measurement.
{"formula": "CaFe2(HPO4)(PO4)2", "space_group": "P2_1/c", "property": "band gap", "method": {"name": "HSE06, without phonons or spin–orbit coupling", "program": "dft", "known_error": "In our tests on 44 magnetic insulators of 3d metals, HSE06 missed the measured gap, mostly an edge of absorption, by 0.7 eV on average, and was usually too wide."}, "notes": ["Whether the gap is direct is judged in the zone of the magnetic cell, which is twice as large as the crystal's primitive cell and folds its bands.", "Excitations within a partly filled d shell can absorb light far below this gap.", "The remaining notes are on the crystal's structure and ground state.", "r²SCAN+U can choose the wrong magnetic order, or give one to a crystal that really has none."], "structure": {"cell": {"a": 6.383, "b": 19.835, "c": 9.01, "beta": 133.58}, "sites": [["Ca", "4e", 0.201, 0.0799, 0.0569], ["Fe", "4e", 0.3131, 0.0983, 0.718], ["Fe", "4e", 0.3429, 0.7109, 0.4019], ["H", "4e", 0.3345, 0.0587, 0.4066], ["P", "4e", 0.1394, 0.2469, 0.0861], ["P", "4e", 0.1723, 0.5505, 0.2871], ["P", "4e", 0.3032, 0.6222, 0.8852], ["O", "4e", 0.0049, 0.7007, 0.3698], ["O", "4e", 0.0037, 0.1064, 0.7167], ["O", "4e", 0.045, 0.5222, 0.3673], ["O", "4e", 0.0774, 0.0795, 0.4278], ["O", "4e", 0.0891, 0.7128, 0.109], ["O", "4e", 0.3119, 0.1993, 0.0684], ["O", "4e", 0.3309, 0.6002, 0.736], ["O", "4e", 0.3494, 0.4997, 0.2819], ["O", "4e", 0.3497, 0.2002, 0.7608], ["O", "4e", 0.3969, 0.6072, 0.4362], ["O", "4e", 0.3975, 0.6934, 0.9583], ["O", "4e", 0.5047, 0.5735, 0.0786]], "relaxed_in": "r²SCAN+U (U = 2.5 eV on Fe)", "starting_structure": "a calculated one from the Materials Project"}, "values": {"band_gap_eV": 3.38, "gap_type": "direct", "least_direct_gap_eV": 3.38, "sizes_of_the_largest_moments_within_atomic_spheres_μB": {"Fe": 4.07}}, "ground_state": {"method": "r²SCAN+U", "program": "dft", "energy_above_hull_meV_per_atom": 0, "band_gap_eV": 2.26, "magnetic_order": "antiferromagnetic"}, "run_times": {"this_property": ["HSE06 single point (152 atoms, 4 k-points, spin-polarised): 3.0 min on 32 vCPUs (Intel Xeon)."]}}